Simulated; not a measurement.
{"formula": "InAl3P4", "space_group": "P-43m", "property": "phonon-limited carrier mobility", "of": {"carriers": "holes"}, "method": {"name": "Iterated Boltzmann equation with all phonons and electron–phonon matrix elements in PBEsol at the structure given, dipoles and quadrupoles included, on bands that our own script fitted to HSE06's, with spin–orbit coupling in the bands but not in the permittivities", "program": "ABINIT 10.8.3, and our DFT code for HSE06's bands", "known_error": "It leaves out defects, dopants and two-phonon scattering, and in our tests on ten mobilities it gave 0.7 to 3.2 times the measured value, and typically 1.7 times."}, "notes": ["The mobility is the ordered model's. Order can split the bands' edges, and scattering by disorder is left out, so the disordered alloy's may be several times lower.", "The permittivities are PBEsol's, with its gap widened by 0.76 eV, as much as HSE06 widens it between PBEsol's edges. 1/ε∞ − 1/ε₀, together with the polar phonons' energy, sets how strongly those of long wavelength scatter. The polar phonons that scatter most may lie below the highest. At shorter wavelengths the scattering keeps more of PBEsol's own screening.", "The remaining notes are on the crystal's structure and ground state.", "The gap in r²SCAN is typically 20 to 30% too narrow, by our tests."], "structure": {"cell": {"a": 5.58}, "sites": [["In", "1a", 0, 0, 0], ["Al", "3c", 0, 0.5, 0.5], ["P", "4e", 0.261, 0.261, 0.261]], "relaxed_in": "r²SCAN", "starting_structure": "an ordered model of a disordered alloy, made by putting other elements into a structure from the Materials Project or the Crystallography Open Database and relaxing it with the learned potential PET-OMat"}, "values": {"drift_mobility_300K_cm2_per_V_s": 92, "weighted_mobility_300K_cm2_per_V_s": 180, "diffusion_coefficient_300K_cm2_per_s": 2.4, "momentum_relaxation_time_300K_fs": 39, "acoustic_branches_share_of_resistance_to_nearest_5_percent": 25, "conductivity_mass_300K_in_electron_masses": 0.75, "density_of_states_mass_of_all_valleys_300K_in_electron_masses": 1.5, "effective_density_of_states_300K_1e19_per_cm3": 4.8, "modelled_seebeck_coefficient_at_1e18_per_cm3_300K_microvolt_per_K": 510, "modelled_highest_power_factor_300K_microwatt_per_cm_K2": 22, "electronic_permittivity": 7.9, "static_permittivity": 10.2, "highest_phonon_energy_meV": 58}, "ground_state": {"method": "r²SCAN", "program": "our DFT code", "energy_above_hull_meV_per_atom": 12, "magnetic_order": "none"}, "notes_on_the_results": {"notes": ["The holes lie in one valley at Γ. The band's next maximum is 0.50 eV further from the gap, in one valley at R. The band nearest the gap holds 91% of the holes, and the next bands hold the rest.", "The Seebeck coefficient and the power factor are from a model with these carriers alone, in which the conductivity is a power of the energy, fitted to the Boltzmann equation's solution. The power factor is the highest within the doping that the model covers, at about 6 × 10¹⁹ per cm³. The model leaves out scattering by dopants, screening by their carriers, and phonon drag. In our tests on 19 samples of seven crystals, within the doping that it covers, the model gave 0.3 to 1.4 times the measured Seebeck coefficients, and typically 0.8 times. It gave 1.2 to 6 times four measured power factors.", "With PBEsol's own bands (conductivity mass 0.8 mₑ) and electronic permittivity (9.0), the mobility would be about 0.81 times as high. With a third as many wavevectors for the carriers, the mobility is 3% higher.", "A first run, on a mesh of 30×30×30 wavevectors for the carriers, gave 94 cm²/(V s). Since its power factor was 23 μW/(cm K²), against 30 with a third as many, a second run was made on 42×42×42, and the other numbers here are from that."]}, "run_times": {"this_property": ["ABINIT, PBEsol search for band valleys with its ground state (8 atoms, bands with spin–orbit coupling): 8.5 min on 32 vCPUs (AMD EPYC).", "ABINIT, PBEsol DFPT electron–phonon coupling with its ground state and iterative Boltzmann mobilities, 2 runs (8 atoms, 3×3×3 q-mesh, bands with spin–orbit coupling): 1.9 h (k-meshes up to 30×30×30 near the band edge) and 2.6 h (k-meshes up to 42×42×42 near the band edge) on 60 vCPUs."]}}